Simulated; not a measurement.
{"formula": "Sr3GaN3", "space_group": "P6_3/m", "property": "point defect", "of": {"defect": "Mn on Ga's site"}, "method": {"name": "r²SCAN supercell at one k-point, searched from several starting structures in PBEsol, corrected for its size, and set against HSE06's band edges", "program": "VASP 6.6.1, with our DFT code for the band edges and the permittivity, and pydefect 0.10.1 for the correction", "known_error": "Twenty-nine levels of Ti to Cu, nearly all in tetrahedral semiconductors, were 0.2 eV from measured ones on average, but both in gaps of over 3.5 eV were 0.8 too high; formation energies were 0.5 eV off for Schottky and Frenkel pairs, nearly all in halides, and a like calculation of neutral oxygen vacancies was 0.8 eV off."}, "notes": ["Charges from +4 to −2 were calculated, in a supercell of 84 atoms whose images lie 10.8 Å apart. There, at one mean-value k-point, away from Γ, VASP relaxed 32 defect structures with PBEsol, and then, with r²SCAN, the best at each charge that the defect held. A relaxation stops, often at its first step in the second functional, once it is predicted to gain under 4 meV more in the first or 8 meV in the second, and that gain is counted. One that runs out of steps may have up to 50 meV left. The size correction (after Kumagai and Oba) uses a static permittivity of 13.7 to 14.3 by axis.", "Where Mn has a partly filled d or f shell, its levels are less sure, since r²SCAN misplaces such a shell.", "Only the nearest neighbours are listed, so longer bonds may be left out."], "caution": "Some of these results are doubtful; see the notes after them.", "values": {"host_band_gap_eV": 1.42, "stable_charges": [2, 1, 0], "further_charges_may_be_stable": true, "transition_levels": [{"charges": "+2/+1", "above_valence_band_eV": 0.83, "below_conduction_band_eV": 0.59, "kind": "electron localised at the defect"}, {"charges": "+1/0", "above_valence_band_eV": null, "below_conduction_band_eV": null}], "formation_energy_with_fermi_level_at_valence_band_top_eV": {"+2": -2.4, "+1": -1.56, "0": null}, "formation_energy_with_fermi_level_in_mid_gap_eV": -0.97, "growth_for_these_energies": {"favours_the_defect": "most", "chemical_potentials_from_elements_at_0_K_eV": {"Mn": -1.13, "Ga": -0.58}, "in_equilibrium_with": ["solid Sr₃MnN₃ from the Materials Project"]}, "unpaired_electrons": {"+2": 0, "+1": 1}, "capture_of_a_carrier": {"charge_before": 1, "captures": "hole", "zero_phonon_line_eV": 0.83, "relaxation_energy_eV": 0.43, "mean_phonon_energy_meV": 71, "huang_rhys_factor": 6.0, "classical_barrier_to_nonradiative_capture_eV": 0.1, "emission_peak_if_radiative_eV": null, "emission_width_at_300_K_eV": null}}, "structure": {"cell": {"a": 7.57, "c": 5.408}, "sites": [["Sr", "6h", 0.358, 0.0719, 0.25], ["Ga", "2c", "1/3", "2/3", 0.25], ["N", "6h", 0.0956, 0.693, 0.25]], "relaxed_in": "r²SCAN", "starting_structure": "a measured one from the Crystallography Open Database"}, "ground_state": {"method": "r²SCAN", "program": "our DFT code", "energy_above_hull_meV_per_atom": 0, "magnetic_order": "none"}, "notes_on_the_results": {"notes": ["Its formation energy is below zero at every Fermi level, so either the crystal takes up this defect in bulk, or a competing phase that would limit it isn't listed.", "Aligned by the mean electrostatic potential, HSE06's valence-band top lies 0.47 eV below r²SCAN's, and its conduction-band bottom 0.06 eV above r²SCAN's, whose gap is 0.89 eV with the supercell's settings. Unless it is said below, a deep level stays put while those edges move, so its depth changes by that edge's shift.", "At the level (+2/+1) the electron is localised on a single Mn (one with 3 N neighbours). Its energy is taken from the orbital that it fills, in the distorted cell with that orbital empty, since r²SCAN would spread it out, and moves with the conduction-band bottom from r²SCAN to HSE06. The level (+1/0) isn't given: a further electron may well be held like the one before it, but this method can't show how deeply. It isn't known whether the defect can turn negative.", "At a charge of +2, it has 3 N at 1.67 Å, where Ga had 3 N at 1.91 Å. At a charge of +1 the defect has the localised electron. 67% of its orbital is on one Mn, with 16% on one N nearby. The Mn's 3 bonds to N, of 1.67 Å, lengthen by between 0.02 and 0.08 Å.", "At a charge of +1 the defect can capture a hole from the valence-band top, which frees 0.83 eV. The atoms then move, by 1.5 amu^½ Å in mass-weighted distance, and give 0.43 eV to phonons, so the emission peaks at 0.41 eV. Of that relaxation, 0.15 eV is the correction for the cell's size, mostly for the ions' polarisation beyond it. The motion and its forces are only those within the cell. By the forces that set off that motion, the phonons' mean energy is 71 meV, and so the Huang–Rhys factor is 6.0. That makes the band 0.41 eV wide at half its height in the cold, and 0.44 eV at 300 K. The two states' parabolas cross 0.10 eV up, which is the classical barrier to capture without light. Any error in HSE06's gap passes into these energies. Stiff modes rule the phonons' mean energy, so the Huang–Rhys factor is a lower bound. This isn't the light of a transition within Mn's own d or f shells, which wasn't calculated. By these energies so much of what the capture frees goes to phonons that it would hardly give light, so its peak and width are only for information. In our tests in GaN, this method's emission peaks were 0.15 to 0.9 eV too low.", "These further numbers aren't settled. A state at a charge of 0 isn't counted, since this method can't put a further, loosely held electron on the same footing as the trapped first one. If it is counted, then by r²SCAN's own states, at +2, +1, 0 and −2, without the trapped one, (+1/0) lies 0.70 eV inside the conduction band. A carrier in a wide orbital is counted from its band edge there, and moves with it from r²SCAN to HSE06. The energy of so spread an electron depends on the cell. At its one k-point, the perfect crystal's lowest empty level lies 0.56 eV above the conduction-band bottom.", "These numbers aren't settled, and are only for information. With the Fermi level at the valence-band top, the formation energy came out at −0.16 eV or less at a charge of 0. A bound isn't a run's energy, but that of the next charge with a weakly bound carrier added.", "N₂ is taken as no richer than at 1000 K and 1 bar, and all else is at 0 K. Elemental Mn is taken as antiferromagnetic, body-centred cubic δ-Mn. That came out below α-Mn, the real form at room temperature, in the collinear magnetic orders that we calculated.", "The remaining notes are on the crystal's structure and ground state.", "At its size, the gap in r²SCAN is typically 20 to 40% too narrow, by our tests, and can be under half the real one."]}, "run_times": {"this_property": ["Our DFT code, r²SCAN single point (14 atoms, 45 k-points): 5 s on 4 vCPUs (Intel Xeon 6975P-C).", "Our DFT code, HSE06 single point with band energies (14 atoms, 80 k-points, bands at 1 k-point): 49 s on 16 vCPUs (AMD EPYC).", "Our DFT code, r²SCAN single point with band energies (14 atoms, 96 k-points, bands at 4 k-points): 10 s on 4 vCPUs (AMD EPYC).", "Our DFT code, r²SCAN DFPT Γ-point phonons, permittivity and Born charges with their ground state (14 atoms, 96 k-points, further k-points of its own for the field's response): 2.0 min on 4 vCPUs (AMD EPYC 9R45).", "pydefect, finite-size charge corrections, 36 runs: 2 to 7 s each on 4 vCPUs, summing to 91 s.", "Its runs, timed or not, include those on the perfect crystal, and any on an element, but not those behind its hull of competing phases."]}}